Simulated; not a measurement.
{"formula": "ZnAlMoO4", "space_group": "Cmcm", "property": "electric field gradients and quadrupole couplings", "method": {"name": "r²SCAN+U (U = 2.7 eV on Mo)", "program": "dft", "known_error": "In our tests on 74 crystals, none a known magnet or with a U, 83 quadrupole couplings lay typically 10% from the measured ones, but small ones can be far off, and in four salts with nearly degenerate d orbitals Fe's Mössbauer splittings were mostly 1.6 to 3 times too large."}, "notes": ["The gradients are for atoms at rest. Vzz is the tensor's principal value of largest size. A coupling is the size of eQVzz/h, for the isotope's tabulated quadrupole moment Q (Stone, IAEA, INDC(NDS)-0833, 2021). A site's number counts its element's sites in the structure's order.", "The gradients are those of the magnetic state, whose order, uneven filling of the orbitals or slight distortion can give a site a gradient or an asymmetry that the structure's symmetry forbids. Where it makes a site's atoms differ, the largest is given. An NQR line leaves out the hyperfine field of that order, which would split it.", "The remaining notes are on the crystal's structure and ground state.", "The gap in r²SCAN+U may be too narrow, but a U on Mo or W can also open a gap in a crystal that is really a metal.", "r²SCAN+U can choose the wrong magnetic order, or give one to a crystal that really has none."], "caution": "Some of these results are doubtful; see the notes after them.", "structure": {"cell": {"a": 5.748, "b": 8.866, "c": 6.188}, "sites": [["Zn", "4c", 0, 0.3367, 0.25], ["Al", "4c", 0, 0.6504, 0.25], ["Mo", "4a", 0, 0, 0], ["O", "8f", 0, 0.2375, 0.5207], ["O", "8g", 0.235, 0.5151, 0.25]], "relaxed_in": "r²SCAN+U (U = 2.7 eV on Mo)", "starting_structure": "a calculated one from the Alexandria database"}, "values": {"sites": {"Zn": {"Vzz_1e21_V_per_m2": -8.07, "asymmetry": 0.96, "isotope": "67Zn", "quadrupole_coupling_size_MHz": 23.8, "highest_NQR_line_MHz": 6.34}, "Al": {"Vzz_1e21_V_per_m2": 1.76, "asymmetry": 0.34, "Vzz_axis": "along a", "isotope": "27Al", "quadrupole_coupling_size_MHz": 6.22, "highest_NQR_line_MHz": 1.83}, "Mo": {"Vzz_1e21_V_per_m2": -7.54, "asymmetry": 0.38, "isotope": "95Mo", "quadrupole_coupling_size_MHz": 4.01, "highest_NQR_line_MHz": 1.17}, "O1": {"Vzz_1e21_V_per_m2": -7.16, "asymmetry": 0.32, "isotope": "17O", "quadrupole_coupling_size_MHz": 4.43, "highest_NQR_line_MHz": 1.3}, "O2": {"Vzz_1e21_V_per_m2": 2.4, "asymmetry": 0.58, "isotope": "17O", "quadrupole_coupling_size_MHz": 1.49, "highest_NQR_line_MHz": 0.421}}}, "ground_state": {"method": "r²SCAN+U", "program": "dft", "energy_above_hull_meV_per_atom": 88, "magnetic_order": "antiferromagnetic"}, "notes_on_the_results": {"notes": ["By Löwdin's projections, Al's p orbital along the axis of Vzz holds 0.45 electrons, and the two across it 0.44 each on average. These counts move charge from anions to cations, so they compare only between sites with like neighbours, and to about 0.03 electron. In our tests an imbalance of under 0.2 electron followed the gradient poorly.", "Where the asymmetry is near 1, Vzz's sign and axis say little.", "The remaining notes are on the crystal's structure and ground state.", "A U works against bonds between atoms of Mo or W, and favours moments in their place. In this crystal, atoms of Mo or W have moments, and their polyhedra share edges or faces. Not all such neighbours really bond. But if these do, their moments, their couplings and the gap may be false, and a form with shorter bonds may be more stable. An oxide may also seem much more stable than it is: of 36 with such moments, the U lowered the energy above the hull in 28, and by over 100 meV per atom in 11."]}, "run_times": {"this_property": ["r²SCAN+U single point with electric field gradients (28 atoms, 120 k-points, spin-polarised): 22 s on 16 vCPUs (AMD EPYC).", "r²SCAN+U single point (28 atoms, 120 k-points, spin-polarised): 29 s on 16 vCPUs (AMD EPYC).", "Together these used 14 vCPU-minutes."]}}